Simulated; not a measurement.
{"formula": "GaCrNbO6", "space_group": "P4_2nm", "property": "surface energy and band edges", "of": {"face": "(1 0 1)", "terminations": ["O, with Cr at 0.13 Å, O at 0.26 Å, O at 1.32 Å and Nb at 1.47 Å beneath it as cut", "O, with Ga at 0.16 Å beneath it as cut"]}, "method": {"name": "r²SCAN on a slab, with HSE06 for the band edges that are marked so", "program": "dft", "known_error": "We haven't tested such a face's values against measurement."}, "notes": ["The slab was started in the crystal's magnetic order, and no other was tried at the face.", "The surface stress is rough: in our test on one face of a metal, it went from 0.8 to 1.9 N/m with the mesh and the thickness.", "The moments are sizes, for each element's outermost atoms, however deep those lie. Each is within a sphere whose radius is about 0.4 of its atom's shortest bond, so a change in that bond at the face changes the value by that alone.", "The cut breaks 8.7 Cr–O (1.89 to 1.90 Å) and 8.7 Ga–O (1.95 to 1.98 Å) bonds per nm², for the two new faces together.", "The slab's two sides differ, so its energy and stress are their means, and any pair of numbers is in the order of the terminations.", "The slab's atoms weren't shaken in DFT, so any distortion that orders the orbitals at the face may have been missed. In our tests with a U on six faces whose ions have a choice of orbitals, shaking lowered two surface energies, by 12 and 23%.", "The slab is bare and stoichiometric. A learned potential (PET-OMat) chose its cut and starting positions, from which r²SCAN relaxed it, with its middle held. A reconstruction may have been missed.", "The remaining notes are on the crystal's structure and ground state.", "r²SCAN can choose the wrong magnetic order, or give one to a crystal that really has none."], "caution": "Some of these results are doubtful; see the notes after them.", "values": {"mean_surface_energy_J_per_m2": 0.99, "ionisation_energy_eV": null, "electron_affinity_eV": null, "mean_tensile_surface_stress_averaged_over_directions_N_per_m": -1.7, "outer_atoms_move_out_from_slab_middle_A": [{"O": 0.12}, {"O": 0.06}], "moment_within_spheres_of_topmost_atoms_μB": [{"Cr": 1.25}, {"Cr": 1.53}], "their_moment_within_spheres_in_the_crystal_μB": [{"Cr": 1.72}, {"Cr": 1.72}]}, "structure": {"cell": {"a": 4.561, "c": 8.966}, "sites": [["Ga", "2a", 0, 0, 0], ["Cr", "2a", 0, 0, 0.3318], ["Nb", "2a", 0, 0, 0.6621], ["O", "4c", 0.1934, 0.1934, 0.1716], ["O", "4c", 0.1969, 0.1969, 0.4975], ["O", "4c", 0.2067, 0.2067, 0.8327]], "relaxed_in": "r²SCAN", "starting_structure": "a calculated one from the Alexandria database", "slab": {"atoms": 90, "thickness_A": 20.3, "surface_cell": {"a": 4.56, "b": 10.06, "gamma": 90.0}}}, "ground_state": {"method": "r²SCAN", "program": "dft", "energy_above_hull_meV_per_atom": 70, "magnetic_order": "ferromagnetic"}, "notes_on_the_results": {"notes": ["Once relaxed, the slab seems to have an electric field inside, which tilts its levels from one face to the other. So its levels are unreliable, and aren't given as values.", "The slab has no gap. That may be because its faces have states of their own or charge passes between them, but also because its d or f electrons have filled other orbitals than in the crystal, so all its values are doubtful.", "In r²SCAN+U (U = 1 eV on Cr) the crystal has a gap of 0.47 eV. Here it's relaxed and cut without the U, which our slabs keep only for closed shells, or for magnets with a clear gap. The slab's d or f electrons may still have settled in other orbitals than the crystal's, which isn't checked directly.", "The remaining notes are on the crystal's structure and ground state.", "Without a U, the gap in r²SCAN of a compound with moments on an open d shell can be several times too narrow."]}, "run_times": {"this_property": ["The learned potential PET-OMat, first guess at the structure, which DFT may not use (18 atoms): 11 s on 4 vCPUs (AMD EPYC).", "The learned potential PET-OMat, screening and relaxations of candidate slabs, 4 runs: from 70 s (at most 96 atoms, 1 face) to 4.5 min (at most 96 atoms, 10 faces) on 16 vCPUs, summing to 11 min.", "r²SCAN relaxation in a fixed cell, 9 runs (spin-polarised, cell with vacuum): from 62 s (54 atoms, 15 k-points, 7 steps) to 35 min (90 atoms, 40 k-points, 19 steps) on 16 vCPUs, summing to 87 min.", "r²SCAN single point, 14 runs (spin-polarised): from 40 s (72 atoms, 12 k-points, cell with vacuum) to 17 min (90 atoms, 84 k-points, cell with vacuum) on 16 vCPUs, summing to 63 min.", "r²SCAN single point, 2 runs (18 atoms, spin-polarised): 96 s (189 k-points) and 1.9 min (224 k-points) on 4 vCPUs (Intel Xeon).", "r²SCAN single point with band energies (108 atoms, 63 k-points, bands at 16 k-points, spin-polarised, cell with vacuum): 8.0 min on 16 vCPUs (AMD EPYC).", "r²SCAN single point with band energies, 2 runs (18 atoms, bands at 1 k-point, spin-polarised): 27 s (75 k-points) and 38 s (128 k-points) on 4 vCPUs (Intel Xeon).", "HSE06 single point with band energies (18 atoms, 75 k-points, bands at 1 k-point, spin-polarised): 31 s on 16 vCPUs (AMD EPYC).", "HSE06 single point, 3 runs (spin-polarised, cell with vacuum): from 5.8 min (54 atoms, 15 k-points) to 18 min (72 atoms, 12 k-points) on 16 vCPUs, summing to 32 min.", "Together these used 54 vCPU-hours.", "These runs were for 3 cuts of its faces together."]}}